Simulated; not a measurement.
{"formula": "GeS2", "space_group": "Fdd2", "property": "relaxed structure and ground state", "method": {"name": "vdW-DF-cx", "program": "VASP 6.6.1", "in_general": "The crystal is relaxed with density functional theory in VASP, a plane-wave PAW code, using vdW-DF-cx, a nonlocal van der Waals functional, with spin. DFT starts from a learned potential's guess (PET-MAD or PET-OMat) where that lies near the starting structure, and from the starting structure too where the guess goes far. A few collinear magnetic orders are tried wherever a moment survives, and the relaxation keeps the starting symmetry unless such an order lowers it. All this is at 0 K, for perfectly ordered crystals, without zero-point energy, spin–orbit coupling or a Hubbard U. VASP gives the energies, forces and stresses, and our own optimiser moves the atoms and the cell, with the stress corrected for the finite cutoff."}, "values": {"volume_Å3_per_atom": 25.29, "density_g_per_cm3": 2.99, "formation_energy_eV_per_atom": -0.34, "band_gap_eV": 2.26, "least_direct_gap_eV": 2.36, "magnetic_order": "none"}, "structure": {"cell": {"a": 11.754, "b": 22.509, "c": 6.881}, "sites": [["Ge", "8a", 0, 0, 0], ["Ge", "16b", 0.1261, 0.1118, 0.2651], ["S", "16b", 0.0476, 0.4253, 0.2997], ["S", "16b", 0.0585, 0.372, 0.8184], ["S", "16b", 0.0886, 0.2698, 0.4116]], "relaxed_in": "vdW-DF-cx", "starting_structure": "a calculated one from the Materials Project", "before_relaxation": {"space_group": "Fdd2", "cell": {"a": 11.668, "b": 22.674, "c": 7.262}, "sites": [["Ge", "8a", 0, 0, 0], ["Ge", "16b", 0.1211, 0.1128, 0.2565], ["S", "16b", 0.0483, 0.4265, 0.3112], ["S", "16b", 0.0655, 0.3714, 0.795], ["S", "16b", 0.0912, 0.2724, 0.4061]]}}, "notes_on_the_results": {"notes": ["Relaxed GeS₂: space group Fdd2, 18 atoms in the primitive cell, 25.29 Å³ per atom, 2.99 g/cm³", "Neighbours: Ge1 has 4 S (2 at 2.24 and 2 at 2.25 Å) [GeS₄ tetrahedron, angles 104 to 121°]. Ge2 has 4 S (2 at 2.23, 1 at 2.24 and 1 at 2.25 Å) [GeS₄ tetrahedron, angles 99 to 114°]. S1 has 2 Ge at 2.25 Å (100° apart). S2 has 2 Ge at 2.23 and 2.24 Å (101° apart). S3 has 2 Ge at 2.23 and 2.24 Å (101° apart). The shortest Ge–Ge distance is 3.44 Å.", "Formation energy: −0.340 eV per atom, from Ge (space group Fd-3m) and orthorhombic S₈ (space group Fddd).", "Magnetism: no moments survive from a start with parallel spins.", "Band gap (vdW-DF-cx): 2.26 eV, indirect, from a point near k = (1, 1, 0.22) to a point near k = (0, 0.47, 0.16). The least direct gap is 2.36 eV, at a point near k = (0, 0.45, 0.19). Here k is in the reciprocal axes of the conventional cell."]}, "run_times": {"this_calculation": ["The learned potential PET-MAD, first guess at the structure, which DFT may not use (18 atoms): 12 s on 4 vCPUs (AMD EPYC).", "VASP, vdW-DF-cx single point, 2 runs (18 atoms): 60 s (15 k-points, spin-polarised, light settings) and 66 s (48 k-points) on 32 vCPUs (AMD EPYC).", "The learned potential PET-OMat, finite-difference Hessian to precondition DFT's relaxation, 2 runs (18 atoms): 10 to 11 s each on 4 vCPUs (AMD EPYC).", "VASP, vdW-DF-cx relaxation, 2 runs (18 atoms, 15 k-points): 1.8 min (3 steps) and 4.0 min (6 steps) on 32 vCPUs (AMD EPYC).", "VASP, vdW-DF-cx single point with band energies (18 atoms, 20 k-points, bands at 144 k-points): 6.0 min on 32 vCPUs (AMD EPYC).", "Together these used 7.5 vCPU-hours."]}}